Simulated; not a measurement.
{"formula": "Rb2K3RuO6", "space_group": "C2/m", "property": "band gap", "method": {"name": "HSE06, without phonons or spin–orbit coupling", "program": "dft", "known_error": "In our one test on a magnet of a 4d or 5d metal HSE06's gap was about 2 eV wider than the measured one, and in 44 magnetic insulators of 3d metals it missed by 0.7 eV on average."}, "notes": ["Whether the gap is direct is judged in the zone of the magnetic cell, which is twice as large as the crystal's primitive cell and folds its bands.", "An atomic sphere holds only a third to three quarters of a 4d or 5d ion's spin.", "The remaining notes are on the crystal's structure and ground state.", "r²SCAN can choose the wrong magnetic order, or give one to a crystal that really has none."], "caution": "Some of these results are doubtful; see the notes after them.", "structure": {"cell": {"a": 6.533, "b": 11.317, "c": 6.122, "beta": 110.93}, "sites": [["Rb", "4g", 0, 0.1668, 0], ["K", "2c", 0, 0, 0.5], ["K", "4h", 0, 0.3392, 0.5], ["Ru", "2b", 0, 0.5, 0], ["O", "4i", 0.3267, 0, 0.1861], ["O", "8j", 0.1845, 0.3798, 0.198]], "relaxed_in": "r²SCAN", "starting_structure": "a calculated one from the Alexandria database"}, "values": {"band_gap_eV": 1.45, "gap_type": "indirect", "least_direct_gap_eV": 1.5, "sizes_of_the_largest_moments_within_atomic_spheres_μB": {"Ru": 0.48, "O": 0.15}}, "ground_state": {"method": "r²SCAN", "program": "dft", "energy_above_hull_meV_per_atom": 80, "band_gap_eV": 0.15, "magnetic_order": "antiferromagnetic"}, "notes_on_the_results": {"notes": ["HSE06 can hold up moments and open a false gap in a compound of a 4d or 5d metal that is really a metal, as many ruthenates and molybdates are.", "The remaining notes are on the crystal's structure and ground state.", "The ground state leaves out spin–orbit coupling, which is strong on Ru, and can change or remove the moments, and with them the order and any gap."]}, "run_times": {"this_property": ["HSE06 single point with band energies, 2 runs (24 atoms, 24 k-points, spin-polarised): 4.0 min (bands at 8 k-points) and 4.7 min (bands at 13 k-points) on 16 vCPUs (Intel Xeon)."]}}